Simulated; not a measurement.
{"material": "Ir(111) on SrF₂(110) (fluorite structure)", "family": "metal films on oxides and halides", "design": {"metal": "Ir(111)", "substrate": "SrF2(110)"}, "interface": "Ir(111) on SrF₂(110) (fluorite structure)", "metal_structure": "fcc", "model": "A clean film on a clean face, at 0 K. It is strained to a common cell with at least six of its atoms to a layer, and never to a smaller one or a multiple of that, even where the two lattices match, so it usually meets the face at many different sites. The work of adhesion is the work to part them, or twice the metal's surface energy if that is less. The contact angle follows from it by the Young–Dupré equation.", "method": "r²SCAN+rVV10 with PAW at 450 eV, in the DFT code. The learned potential PET-MAD searched for the face's reconstruction and the film's placing, and DFT relaxed the lowest that it found, with the ceramic's lower half held and the film's outer layers rigid. There is no dipole correction. Each material's crystal and surface energy, and an insulator's band edges, were calculated once beforehand, and aren't among this design's timed runs.", "check_against_measurements": {"summary": "The work of adhesion was compared with published wetting, mostly read at second hand (Harding 1970, Ogino 1973, Li 1992, Gladkikh 2015, and others). Nearly all is of liquid drops, whose works were divided by 0.78, the median ratio of the liquids' measured tensions to the calculated surface energies. On 46 pairs, changes were 0.73 J/m² off, against 0.84 for predicting none, but changes of substrate alone were no better than predicting none, and Fe, Co and Ni on silica came out about 1 J/m² too low. So the least change is supported only for a change of metal. A single contact angle, fitted to all pairs, does better, at 0.60. Pairs that reacted in the laboratory were left out, though some are allowed here, such as Ti on MgO. The angle was not scored, and the height and the barrier are unchecked. Three pairs that were found later, on Y₂O₃ and BaTiO₃, were missed by 0.4 to 0.6 J/m², and leave those figures nearly as they are. Only 16 of the listed crystals were compared, so the rest are unchecked, as are films of Sb, Bi and compounds.", "properties": {"work of adhesion": {"bar": "missed, with an error in a change of 0.73 J/m² where at most 0.45 was allowed, and 73% of signs right where 80% were needed", "least_change_taken_as_resolved": "0.8 J/m²"}}, "failed": {"a work of adhesion's change between two substrates": "an error in a change of 0.68 J/m², against a bar of 0.45 and 0.60 for predicting no change"}}, "work_of_adhesion_J_per_m2": 0.53, "work_to_part_J_per_m2": 0.53, "work_to_part_before_sides_relax_J_per_m2": 0.67, "work_to_part_by_PET_MAD_J_per_m2": 0.33, "contact_angle_degrees": 145, "metal_surface_energy_J_per_m2": 2.91, "ceramic_surface_energy_mean_of_both_faces_J_per_m2": 0.75, "first_layer_above_highest_ceramic_atom_angstrom": 2.22, "first_layer_to_nearest_ceramic_atom": {"Ir–F": {"least_angstrom": 2.12, "mean_angstrom": 3.29}, "Ir–Sr": {"least_angstrom": 3.17, "mean_angstrom": 3.77}}, "in_the_top_angstrom_of_a_cell_of_the_bare_face": "2 F and 1 Sr", "area_angstrom2": 93.9, "film_principal_strains": [0.0021, -0.0182], "angle_as_laid_between_film_shortest_in_plane_bond_and_face_shortest_repeat_degrees": 25.2, "k_mesh": [4, 2, 1], "electron_barrier_with_HSE06_edges_eV": 4.84, "ceramic_HSE06_gap_on_its_mesh_eV": 9.11, "barrier_range_over_the_middle_atoms_eV": 0.66, "barrier_definition": "The bulk's HSE06 conduction edge, lined up on the electrostatic potential at the slab's middle atoms, less the slab's r²SCAN+rVV10 Fermi level. The range is the span of those atoms' line-ups. That span is between single sites of a thin, relaxed slab, and isn't the mean's error. In 173 test designs the innermost atoms alone moved the mean by at most about 0.25 eV.", "bulk_HSE06_and_r2SCAN_edges_seconds_on_16_CPUs": 8, "structure_relaxed_by_PET_MAD": {"cell_angstrom": [[4.075, 5.763, 0.0], [-12.226, 5.763, 0.0], [0.0, 0.0, 28.894]], "elements": ["F", "F", "F", "F", "Sr", "Sr", "Sr", "Sr", "F", "F", "F", "F", "F", "F", "F", "F", "Sr", "Sr", "Sr", "Sr", "F", "F", "F", "F", "F", "F", "F", "F", "Sr", "Sr", "Sr", "Sr", "F", "F", "F", "F", "F", "F", "F", "F", "Sr", "Sr", "Sr", "Sr", "F", "F", "F", "F", "F", "F", "F", "F", "Sr", "Sr", "Sr", "Sr", "F", "F", "F", "F", "Ir", "Ir", "Ir", "Ir", "Ir", "Ir", "Ir", "Ir", "Ir", "Ir", "Ir", "Ir", "Ir", "Ir", "Ir", "Ir", "Ir", "Ir", "Ir", "Ir", "Ir", "Ir", "Ir", "Ir", "Ir", "Ir", "Ir", "Ir", "Ir", "Ir", "Ir", "Ir", "Ir", "Ir", "Ir", "Ir", "Ir", "Ir", "Ir", "Ir", "Ir", "Ir", "Ir", "Ir", "Ir", "Ir", "Ir", "Ir", "Ir", "Ir", "Ir", "Ir", "Ir", "Ir", "Ir", "Ir", "Ir", "Ir", "Ir", "Ir"], "positions_angstrom": [[-6.113, 10.173, 5.5], [-6.113, 4.409, 5.5], [2.038, 4.409, 5.5], [-2.037, 4.409, 5.5], [-8.151, 5.767, 5.627], [-4.076, 5.767, 5.627], [-0.001, 0.003, 5.627], [-0.001, 5.767, 5.627], [-6.112, 7.124, 5.502], [-2.037, 7.124, 5.502], [-10.187, 7.124, 5.502], [-2.037, 1.361, 5.502], [-8.151, 7.207, 7.546], [-4.076, 7.207, 7.546], [-0.001, 1.444, 7.546], [-0.001, 7.207, 7.546], [-6.116, 8.648, 7.472], [-6.116, 2.885, 7.472], [2.035, 2.885, 7.472], [-2.04, 2.885, 7.472], [-8.151, 10.085, 7.543], [-8.151, 4.322, 7.543], [-0.001, 4.322, 7.543], [-4.076, 4.322, 7.543], [-6.113, 10.086, 9.581], [-6.113, 4.322, 9.581], [2.038, 4.322, 9.581], [-2.038, 4.322, 9.581], [-8.151, 5.763, 9.581], [-4.075, 5.763, 9.581], [0.0, 0.0, 9.581], [0.0, 5.763, 9.581], [-6.113, 7.204, 9.581], [-2.038, 7.204, 9.581], [-10.188, 7.204, 9.581], [-2.038, 1.441, 9.581], [-8.148, 7.227, 11.597], [-4.09, 7.216, 11.604], [0.029, 1.445, 11.617], [-0.017, 7.203, 11.615], [-6.109, 8.667, 11.693], [-6.128, 2.894, 11.672], [2.047, 2.839, 11.616], [-2.044, 2.88, 11.68], [-8.254, 10.126, 11.734], [-8.159, 4.347, 11.609], [0.094, 4.329, 11.71], [-4.068, 4.316, 11.604], [-6.093, 10.217, 13.627], [-6.119, 4.401, 13.622], [2.022, 4.446, 14.504], [-2.048, 4.365, 13.638], [-8.124, 5.791, 13.583], [-4.093, 5.765, 13.577], [4.149, 5.852, 13.659], [-0.074, 5.824, 13.624], [-6.106, 7.184, 13.643], [-2.073, 7.156, 13.639], [-10.155, 7.26, 13.668], [-2.042, 1.279, 13.563], [-5.905, 13.13, 16.776], [-6.175, 15.828, 16.649], [-3.46, 11.997, 16.829], [-3.727, 14.677, 16.806], [-8.081, 11.626, 16.856], [-1.029, 10.836, 16.822], [-1.293, 13.528, 16.794], [-5.64, 10.453, 16.792], [1.43, 9.684, 16.781], [1.159, 12.38, 16.806], [-3.19, 9.303, 16.802], [3.854, 8.54, 16.8], [3.581, 11.231, 16.846], [-0.755, 8.158, 16.804], [1.697, 7.013, 16.791], [-6.538, 11.736, 19.002], [-6.806, 14.44, 18.951], [-4.1, 10.579, 18.99], [-4.373, 13.276, 18.996], [-4.65, 15.954, 18.982], [-1.652, 9.426, 19.008], [-1.92, 12.121, 19.008], [-2.196, 14.807, 18.999], [0.794, 8.278, 18.983], [0.524, 10.967, 18.982], [0.247, 13.657, 18.985], [3.241, 7.129, 19.011], [2.969, 9.809, 19.009], [2.699, 12.507, 19.012], [5.151, 11.344, 18.972], [-7.17, 10.317, 21.18], [-7.442, 13.007, 21.18], [-4.725, 9.164, 21.18], [-4.997, 11.854, 21.18], [-5.269, 14.544, 21.18], [-2.28, 8.012, 21.18], [-2.552, 10.701, 21.18], [-2.824, 13.391, 21.18], [0.165, 6.859, 21.18], [-0.107, 9.549, 21.18], [-0.378, 12.238, 21.18], [2.61, 5.706, 21.18], [2.338, 8.396, 21.18], [2.067, 11.086, 21.18], [4.512, 9.933, 21.18], [-5.903, 13.135, 23.394], [-6.174, 15.824, 23.394], [-3.458, 11.982, 23.394], [-3.729, 14.672, 23.394], [-8.076, 11.598, 23.394], [-1.012, 10.829, 23.394], [-1.284, 13.519, 23.394], [-5.631, 10.445, 23.394], [1.433, 9.677, 23.394], [1.161, 12.366, 23.394], [-3.186, 9.292, 23.394], [3.878, 8.524, 23.394], [3.606, 11.214, 23.394], [-0.741, 8.14, 23.394], [1.704, 6.987, 23.394]]}, "structure_relaxed_by_DFT": {"cell_angstrom": [[4.075, 5.763, 0.0], [-12.226, 5.763, 0.0], [0.0, 0.0, 28.894]], "elements": ["F", "F", "F", "F", "Sr", "Sr", "Sr", "Sr", "F", "F", "F", "F", "F", "F", "F", "F", "Sr", "Sr", "Sr", "Sr", "F", "F", "F", "F", "F", "F", "F", "F", "Sr", "Sr", "Sr", "Sr", "F", "F", "F", "F", "F", "F", "F", "F", "Sr", "Sr", "Sr", "Sr", "F", "F", "F", "F", "F", "F", "F", "F", "Sr", "Sr", "Sr", "Sr", "F", "F", "F", "F", "Ir", "Ir", "Ir", "Ir", "Ir", "Ir", "Ir", "Ir", "Ir", "Ir", "Ir", "Ir", "Ir", "Ir", "Ir", "Ir", "Ir", "Ir", "Ir", "Ir", "Ir", "Ir", "Ir", "Ir", "Ir", "Ir", "Ir", "Ir", "Ir", "Ir", "Ir", "Ir", "Ir", "Ir", "Ir", "Ir", "Ir", "Ir", "Ir", "Ir", "Ir", "Ir", "Ir", "Ir", "Ir", "Ir", "Ir", "Ir", "Ir", "Ir", "Ir", "Ir", "Ir", "Ir", "Ir", "Ir", "Ir", "Ir", "Ir", "Ir"], "positions_angstrom": [[-6.113, 10.173, 5.5], [-6.113, 4.409, 5.5], [2.038, 4.409, 5.5], [-2.037, 4.409, 5.5], [-8.151, 5.767, 5.627], [-4.076, 5.767, 5.627], [-0.001, 0.003, 5.627], [-0.001, 5.767, 5.627], [-6.112, 7.124, 5.502], [-2.037, 7.124, 5.502], [-10.187, 7.124, 5.502], [-2.037, 1.361, 5.502], [-8.151, 7.207, 7.546], [-4.076, 7.207, 7.546], [-0.001, 1.444, 7.546], [-0.001, 7.207, 7.546], [-6.116, 8.648, 7.472], [-6.116, 2.885, 7.472], [2.035, 2.885, 7.472], [-2.04, 2.885, 7.472], [-8.151, 10.085, 7.543], [-8.151, 4.322, 7.543], [-0.001, 4.322, 7.543], [-4.076, 4.322, 7.543], [-6.113, 10.086, 9.581], [-6.113, 4.322, 9.581], [2.038, 4.322, 9.581], [-2.038, 4.322, 9.581], [-8.151, 5.763, 9.581], [-4.075, 5.763, 9.581], [0.0, 0.0, 9.581], [0.0, 5.763, 9.581], [-6.113, 7.204, 9.581], [-2.038, 7.204, 9.581], [-10.188, 7.204, 9.581], [-2.038, 1.441, 9.581], [-8.147, 7.231, 11.586], [-4.091, 7.22, 11.586], [0.032, 1.445, 11.605], [-0.022, 7.196, 11.608], [-6.104, 8.668, 11.679], [-6.126, 2.89, 11.655], [2.049, 2.836, 11.6], [-2.049, 2.866, 11.67], [-8.25, 10.113, 11.716], [-8.159, 4.345, 11.598], [0.089, 4.314, 11.702], [-4.067, 4.31, 11.588], [-6.083, 10.226, 13.619], [-6.12, 4.402, 13.593], [2.003, 4.412, 14.524], [-2.075, 4.338, 13.639], [-8.112, 5.797, 13.545], [-4.097, 5.765, 13.528], [4.152, 5.839, 13.613], [-0.093, 5.796, 13.595], [-6.093, 7.192, 13.625], [-2.076, 7.138, 13.61], [-10.155, 7.26, 13.666], [-2.052, 1.227, 13.527], [-5.903, 13.151, 16.729], [-6.177, 15.855, 16.64], [-3.458, 12.01, 16.766], [-3.725, 14.688, 16.751], [-8.076, 11.639, 16.78], [-1.026, 10.856, 16.76], [-1.295, 13.546, 16.741], [-5.641, 10.468, 16.737], [1.428, 9.708, 16.732], [1.163, 12.401, 16.75], [-3.188, 9.318, 16.744], [3.856, 8.555, 16.751], [3.584, 11.246, 16.779], [-0.755, 8.173, 16.75], [1.702, 7.034, 16.74], [-6.534, 11.745, 18.942], [-6.803, 14.445, 18.898], [-4.097, 10.592, 18.931], [-4.372, 13.288, 18.932], [-4.646, 15.97, 18.914], [-1.648, 9.439, 18.942], [-1.918, 12.13, 18.946], [-2.191, 14.818, 18.936], [0.799, 8.288, 18.929], [0.526, 10.978, 18.928], [0.252, 13.668, 18.929], [3.239, 7.138, 18.941], [2.972, 9.823, 18.94], [2.699, 12.518, 18.949], [5.153, 11.354, 18.912], [-7.167, 10.332, 21.124], [-7.439, 13.022, 21.124], [-4.722, 9.179, 21.124], [-4.994, 11.869, 21.124], [-5.266, 14.558, 21.124], [-2.277, 8.027, 21.124], [-2.549, 10.716, 21.124], [-2.82, 13.406, 21.124], [0.168, 6.874, 21.124], [-0.104, 9.564, 21.124], [-0.375, 12.253, 21.124], [2.613, 5.721, 21.124], [2.342, 8.411, 21.124], [2.07, 11.1, 21.124], [4.515, 9.948, 21.124], [-5.9, 13.15, 23.338], [-6.171, 15.839, 23.338], [-3.454, 11.997, 23.338], [-3.726, 14.686, 23.338], [-8.073, 11.613, 23.338], [-1.009, 10.844, 23.338], [-1.281, 13.534, 23.338], [-5.628, 10.46, 23.338], [1.436, 9.692, 23.338], [1.164, 12.381, 23.338], [-3.183, 9.307, 23.338], [3.881, 8.539, 23.338], [3.61, 11.228, 23.338], [-0.738, 8.155, 23.338], [1.708, 7.002, 23.338]]}, "notes_on_the_results": {"warnings": ["The ceramic's highest atom, from which the height is taken, is one F that stands 0.88 Å higher than the top of the bare face. It needn't have risen alone."]}, "run_times": ["search of a film's placings with PET-MAD (120 atoms): 119 s on 16 vCPUs (AMD EPYC).", "r²SCAN+rVV10 relaxation of a slab, 5 runs (60 to 120 atoms): 34 to 340 s each on 16 vCPUs (AMD EPYC, Intel Xeon).", "r²SCAN+rVV10 levels of a slab (120 atoms): 106 s on 16 vCPUs (AMD EPYC)."]}